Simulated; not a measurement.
{"formula": "Li3Ni4FeO8", "space_group": "P-1", "property": "relaxed structure and formation energy", "method": {"name": "r²SCAN+U (U = 2.4 eV on Ni and 2.5 eV on Fe)", "program": "dft", "known_error": "On oxides and halides with a U in our tests, it missed measured formation enthalpies by 0.03 eV per atom and volumes by 1% on average. Its competing phases and elements may have used any of our builds. Put on one zero, their energies agreed within 0.13 meV per atom in nine of ten, but about one magnetic run in fifty ended in another state."}, "notes": ["A learned potential took the relaxation's first steps, and DFT finished it. No distortion of lower symmetry was looked for, except any that an order of spins or orbitals brings, so the crystal may be unstable against one.", "The hull is built from a list of measured and predicted phases of these elements, in the same method. Most of those were relaxed by a learned potential and then loosely by DFT, which in a few left the potential's cell as it was.", "The energies of the metals with a U, and of O₂, F₂ and Cl₂, each have a shift that is fitted to measured formation enthalpies.", "A label such as Li1 counts that element's sites, in the structure's order.", "The formation energy is relative to bcc Li, Ni's fitted energy, Fe's fitted energy and O₂'s fitted energy.", "In our tests on oxides, the gap in r²SCAN with a U missed measured ones by 0.5 eV on average, and was about as often too wide as too narrow.", "r²SCAN+U can choose the wrong magnetic order, or give one to a crystal that really has none.", "With a U, an order of the d orbitals can distort a crystal far more than it really does."], "caution": "Some of these results are doubtful; see the notes after them.", "structure": {"cell": {"a": 5.801, "b": 5.808, "c": 5.842, "alpha": 90.5, "beta": 119.55, "gamma": 119.56}, "sites": [["Li", "1a", 0, 0, 0], ["Li", "1c", 0, 0.5, 0], ["Li", "1d", 0.5, 0, 0], ["Ni", "1e", 0.5, 0.5, 0], ["Ni", "1f", 0.5, 0, 0.5], ["Ni", "1g", 0, 0.5, 0.5], ["Ni", "1h", 0.5, 0.5, 0.5], ["Fe", "1b", 0, 0, 0.5], ["O", "2i", 0.0006, 0.7345, 0.2719], ["O", "2i", 0.0354, 0.2782, 0.2865], ["O", "2i", 0.4824, 0.2342, 0.7481], ["O", "2i", 0.4894, 0.2637, 0.2629]], "relaxed_in": "r²SCAN+U (U = 2.4 eV on Ni and 2.5 eV on Fe)", "before_relaxation": {"source": "a calculated one from the Materials Project", "space_group": "C2/m", "cell": {"a": 10.187, "b": 5.855, "c": 5.87, "beta": 124.49}, "sites": [["Li", "2a", 0, 0, 0], ["Li", "4e", 0.25, 0.25, 0], ["Ni", "2b", 0, 0.5, 0], ["Ni", "2c", 0, 0, 0.5], ["Ni", "4f", 0.25, 0.25, 0.5], ["Fe", "2d", 0, 0.5, 0.5], ["O", "4i", 0.249, 0, 0.7245], ["O", "4i", 0.2593, 0, 0.2793], ["O", "8j", 0.0005, 0.2563, 0.7449]]}}, "values": {"formation_energy_eV_per_atom": -1.536, "energy_above_hull_meV_per_atom": 16, "band_gap_eV": 0.2, "gap_is_direct": false, "least_direct_gap_eV": 0.77, "density_g_per_cm3": 5.2, "volume_Å3_per_atom": 8.78, "magnetic_order": "ferrimagnetic", "kind_of_order_is_decided_in_this_method": false, "net_moment_μB_per_formula_unit": 5.0, "dimensions_of_bonding": 3, "is_polar": false, "nearest_neighbours_Å": {"Ni–O": 1.9, "Fe–O": 2.0, "Li–O": 2.01}, "neighbours": {"Li1 and Li3": "6 O at 2.01 to 2.22 Å [LiO₆ octahedron, uneven bonds, angles 81 to 99°]", "Li2": "6 O (2 at 2.08, 2 at 2.11 and 2 at 2.14 Å) [LiO₆ octahedron, angles 82 to 98°]", "Ni1 and Ni2": "6 O at 2.05 to 2.08 Å [NiO₆ octahedron, angles 87 to 93°]", "Ni3 and Ni4": "6 O at 1.90 to 2.13 Å [NiO₆ octahedron, uneven bonds, angles 82 to 98°]", "Fe": "6 O (2 at 2.00, 2 at 2.03 and 2 at 2.04 Å) [FeO₆ octahedron, angles 83 to 97°]", "O1": "3 Ni (1 at 1.91, 1 at 2.07 and 1 at 2.08 Å), 1 Fe at 2.03 Å and 2 Li at 2.08 and 2.22 Å", "O2": "2 Ni at 1.93 Å, 1 Fe at 2.04 Å and 3 Li (1 at 2.11, 1 at 2.18 and 1 at 2.22 Å)", "O3": "1 Fe at 2.00 Å, 2 Li at 2.01 and 2.14 Å and 3 Ni (2 at 2.05 and 1 at 2.13 Å)", "O4": "4 Ni at 1.90 to 2.12 Å and 2 Li at 2.03 and 2.20 Å"}, "shortest_distances_of_other_pairs_Å": {"Li–Li": 2.9, "Li–Ni": 2.9, "Ni–Ni": 2.9, "Ni–Fe": 2.9, "Li–Fe": 2.92}, "lowest_mixture_of_other_formulas": [{"formula": "NiO", "space_group": "Fm-3m", "share_of_atoms": 0.375, "formation_energy_eV_per_atom": -1.234, "structure_is_from": "the Materials Project"}, {"formula": "Li2NiO3", "space_group": "C2/m", "share_of_atoms": 0.375, "formation_energy_eV_per_atom": -1.604, "structure_is_from": "the Materials Project"}, {"formula": "LiFeO2", "space_group": "I4_1/amd", "share_of_atoms": 0.25, "formation_energy_eV_per_atom": -1.949, "structure_is_from": "the Materials Project"}], "energy_above_that_mixture_meV_per_atom": 16}, "notes_on_the_results": {"notes": ["The crystal's relaxation began in space group C2/m with 16 atoms in the primitive cell, and didn't keep that symmetry.", "Through their 6 O, Li1 and Li3 each share edges with 4 Li, 6 Ni and 2 Fe, and corners with 6 Ni. Through its 6 O, Li2 shares edges with 4 Li and 8 Ni, and corners with 6 Fe. Through their 6 O, Ni1 and Ni2 each share edges with 6 Li, 4 Ni and 2 Fe, and corners with 6 Ni (Ni–O–Ni 171 to 175°). Through their 6 O, Ni3 and Ni4 each share edges with 4 Li, 6 Ni and 2 Fe, and corners with 6 Li. Through its 6 O, Fe shares edges with 4 Li and 8 Ni, and corners with 6 Li.", "Another structure of this formula, one from the Materials Project in space group C2/m, lies 9 meV per atom above the crystal.", "The magnetic order is undecided, since the runs disagree on how the lowest states rank.", "Against the structure on which the magnetic orders were first compared, the lowest one's relaxation strains the crystal by up to 1.0% and shifts atoms by up to 0.17 Å.", "Occupations of the d shells' natural orbitals, out of 1 for each spin, with U = 2.5 eV on Fe and 2.4 eV on Ni: Ni1, majority 1.00 × 2, 0.99 × 3 and minority 1.00 × 2, 0.99, 0.17, 0.16; Ni2, majority 1.00 × 2, 0.99 × 3 and minority 0.99 × 3, 0.18, 0.16; Ni3, majority 1.00 × 3, 0.99, 0.64 and minority 1.00 × 3, 0.33, 0.23; Ni4, majority 1.00 × 3, 0.99, 0.61 and minority 1.00 × 2, 0.99, 0.35, 0.24. Other sites are left out.", "The electrons with a U may settle in several states, and this is the lowest that a search found in this cell. The orbitals with a U have less symmetry than the starting structure, and the atoms were free to follow.", "The band gap runs from the top of the valence bands at Γ in the majority spin to the bottom of the conduction bands at a point near k = (0.24, 0.46, −0.53) in the other. The least direct gap within one spin lies at the zone-boundary point k = (−0.5, 0.5, 0.5). Here k is in the reciprocal axes of the conventional cell."]}, "run_times": {"relaxation_and_ground_state": ["r²SCAN+U single point, 17 runs (16 atoms): from 13 s (5×5×5 k-mesh, light settings) to 24 s (4×4×4 k-mesh, spin-polarised) on 4 vCPUs (Intel Xeon), summing to 5.6 min.", "r²SCAN+U single point, 74 runs (spin-polarised): from 4 s (16 atoms, 5×5×5 k-mesh, light settings) to 75 s (32 atoms, 72 k-points, light settings) on 16 vCPUs, summing to 33 min.", "r²SCAN+U search for the lowest filling of the orbitals, 3 runs (16 atoms, spin-polarised, light settings): from 27 s to 78 s (both of those: 3×3×3 k-mesh) on 4 vCPUs (Intel Xeon), summing to 3.0 min.", "r²SCAN+U relaxation, 10 runs (spin-polarised): from 42 s (16 atoms, 300 k-points, 8 steps) to 7.6 min (32 atoms, 150 k-points, 13 steps) on 16 vCPUs, summing to 22 min.", "r²SCAN+U single point with band energies, 3 runs (16 atoms, 7×7×7 k-mesh, spin-polarised): from 22 s (bands at 44 k-points) to 92 s (bands at 423 k-points) on 16 vCPUs, summing to 2.5 min.", "Together these used 16 vCPU-hours."]}}